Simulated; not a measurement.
{"formula": "MgTi2Co2Ir2Al", "space_group": "P-4m2", "property": "electric field gradients and quadrupole couplings", "method": {"name": "r²SCAN", "program": "dft", "known_error": "These runs use the DFT code's usual PAW data, as the ground state did."}, "notes": ["The gradients are for atoms at rest. Vzz is the tensor's principal value of largest size. A coupling is the size of eQVzz/h, for the isotope's tabulated quadrupole moment Q (Stone, IAEA, INDC(NDS)-0833, 2021). A site's number counts its element's sites in the structure's order.", "Spin–orbit coupling is left out, which can move the gradients at and beside Ir. In our tests it moved some heavy elements' by next to nothing, and Bi's in Bi₂Se₃ by over half.", "The gradients are those of the magnetic state, whose order, uneven filling of the orbitals or slight distortion can give a site a gradient or an asymmetry that the structure's symmetry forbids. Where it makes a site's atoms differ, the largest is given. An NQR line leaves out the hyperfine field of that order, which would split it.", "The remaining notes are on the crystal's structure and ground state.", "r²SCAN puts the magnetic metals Cr, Fe and Co too low in energy beside many of their compounds, so one that has been made can seem unstable, most of all where that element is among its competing phases.", "r²SCAN can give a metal moments that are too large, or that the real one lacks, and can choose the wrong order."], "caution": "Some of these results are doubtful; see the notes after them.", "values": {"sites": {"Mg": {"Vzz_1e21_V_per_m2": 0.09, "asymmetry": 0.96, "isotope": "25Mg", "quadrupole_coupling_size_MHz": 0.428, "highest_NQR_line_MHz": 0.114}, "Ti1": {"Vzz_1e21_V_per_m2": 0.67, "asymmetry": 0.1, "isotope": "49Ti", "quadrupole_coupling_size_MHz": 4.0, "highest_NQR_line_MHz": 0.857}, "Ti2": {"Vzz_1e21_V_per_m2": -0.32, "asymmetry": 0.09, "isotope": "49Ti", "quadrupole_coupling_size_MHz": 1.9, "highest_NQR_line_MHz": 0.407}, "Co": {"Vzz_1e21_V_per_m2": null}, "Ir": {"Vzz_1e21_V_per_m2": 4.65, "asymmetry": 0.76, "Vzz_axis": "at right angles to c", "isotope": "191Ir", "quadrupole_coupling_size_MHz": 91.8, "highest_NQR_line_MHz": 50.1}, "Al": {"Vzz_1e21_V_per_m2": 0.04, "asymmetry": 0.47, "isotope": "27Al", "quadrupole_coupling_size_MHz": 0.159, "highest_NQR_line_MHz": 0.046}}}, "structure": {"cell": {"a": 4.263, "c": 6.03}, "sites": [["Mg", "1a", 0, 0, 0], ["Ti", "1b", 0.5, 0.5, 0], ["Ti", "1d", 0, 0, 0.5], ["Co", "2g", 0, 0.5, 0.2555], ["Ir", "2g", 0, 0.5, 0.7438], ["Al", "1c", 0.5, 0.5, 0.5]], "relaxed_in": "r²SCAN", "starting_structure": "a calculated one from the Open Quantum Materials Database"}, "ground_state": {"method": "r²SCAN", "program": "dft", "energy_above_hull_meV_per_atom": 17, "magnetic_order": "antiferromagnetic"}, "notes_on_the_results": {"notes": ["In 10²¹ V/m², Vzz comes out as +0.44 (asymmetry 0.65) at Co. That isn't given as a value, since it changes much with the k-points.", "At Ir, a coarser mesh of k-points changes the gradient by 12%.", "By Löwdin's projections in the DFT code, Ir's d orbitals hold 8.18 electrons, and dxy + dx²−y² − (dxz + dyz)/2 − dz² is −0.05, with z along the axis of Vzz. These counts move charge from anions to cations, so they compare only between sites with like neighbours, and to about 0.03 electron. A positive imbalance makes Vzz more positive, but uneven p orbitals, which aren't counted, often outweigh it.", "The gradient at Ir is less sure than the known error says.", "At Mg, Ti1, Ti2 and Al, a coarser mesh of k-points may change the gradient by up to a quarter, or by 0.04 × 10²¹ V/m² where it is small.", "Where the asymmetry is near 1, Vzz's sign and axis say little."]}, "run_times": {"this_property": ["r²SCAN single point with electric field gradients (16 atoms, 896 k-points, spin-polarised): 4.1 min on 16 vCPUs (Intel Xeon).", "r²SCAN single point with electric field gradients on a coarser k-mesh as a check (16 atoms, 392 k-points, spin-polarised): 2.1 min on 16 vCPUs (Intel Xeon).", "r²SCAN single point (16 atoms, 400 k-points, spin-polarised): 2.2 min on 16 vCPUs (AMD EPYC).", "Together these used 2.2 vCPU-hours."]}}